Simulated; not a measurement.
{"material": "Hf0.5Zr0.5O2 with Ti on 6.25% of the cation sites, as a (001) film at 0% biaxial strain", "series": ["Hf0.5Zr0.5O2 with 2 X on cation sites, in a cell of 32 formula units, as a (001) film at 0% strain: the element X changes", "Fluorite oxides with 2 Ti on cation sites, in a cell of 32 formula units, as a (001) film at 0% strain: the host changes", "Hf0.5Zr0.5O2 with n Ti on cation sites, in a cell of 32 formula units, as a (001) film at 0% strain: the number n changes", "Hf0.5Zr0.5O2 with 2 Ti on cation sites, in a cell of 32 formula units, as a (001) film: the strain changes"], "method": "Plane-wave PAW DFT in our DFT code, with static nuclei, in a neutral periodic cell of 32 formula units, Hf15Zr15Ti2O64. Structures were searched with the learned potential PET-MAD, which also proposed the steps, and relaxed on r²SCAN+rVV10's forces at the k-point (¼, ¼, ¼). Values in r²SCAN, PBEsol and LDA are each relaxed again in that functional, on its own lattice, and HSE06's are single points on the r²SCAN+rVV10 structures. Energies, gaps and charges are taken on four k-points that include Γ, after a search for lower electronic states, which also tries spin in the main method, and in the others if the gap is narrow. A gap is between the last filled and the first empty level there, a defect's included. The smooth cutoff is centred at 570 eV, or 510 eV in HSE06. The film is a bulk cell with no surfaces, whose plane is held at this strain from the same composition's stress-free polar phase (positive is tensile). It can stretch and shear out of that plane. The polar phase's long axis is a, its polar and spacer layers alternate along b, and its polar axis is c. Space groups are those of the pure oxides. Each phase was tested for a plateau by relaxing its atoms further, towards 0.001 eV/Å, and then its cell if they moved, and any fall of over 0.5 meV per formula unit was kept. The cations are in one fixed quasi-random arrangement. Coordinations are Hoppe's effective ones, with their weighted bond lengths. The search for the tetragonal phase leans against forms in which Hf and Zr lose their eighth bond, and of two searches for a sevenfold phase, one that keeps it whole is preferred to one that half collapses. Each rival phase is clamped to the same plane, in the lowest of the orientations that fit it best. The polar phase has the film's named orientation, and is listed again in its own lowest one, which is the fair match for its rivals. Lattices are in the first one's axes. The orientations that are tried follow the pure phase's shape and symmetry, so with dopants or vacancies an untried one can lie lower. The other methods keep the main one's orientations, which needn't be their lowest, as the functionals differ in how far they favour a denser one. A phase that wasn't found may last in an orientation that fits less well. Two cells' levels are lined up by the mean electrostatic potential at their O atoms. There is no vibrational, surface or interface energy.", "known_errors": ["The checks against measurements give mean differences, for r²SCAN+rVV10 unless another method is named. Our marks were set beforehand. A value's is in brackets, and changes between compositions or stresses have to be within 50% of their size, with 80% going the right way.", "The polar phase's lattice constants, against measured ones of HfO2 with Ce, Y or Zr and of ZrO2: 0.6% off on 16 values (mark 1%). This met our marks.", "The HSE06 gap, against a film of Hf0.5Zr0.5O2: 6% too high on 1 value (mark 10%). This met our marks.", "The tetragonal phase's energy over the monoclinic's at 0 K, against the heats of that change in hot HfO2 and ZrO2: 28% too high on 2 values (mark 30%); the change is 98% off. This missed our marks.", "Whether the dopants with which one lab found a high remanent polarisation (Y, La, Sr, Ba, Nd, Sm and Er) favour polar over monoclinic HfO2, at 6.25%, more than those with a low one (Al, Ga, In, Mg, Co and Ni): 42 of 42 pairs go the right way. This met our marks. The order within either group wasn't tested.", "Which way HfO2's phases move with more Y, Sr, Ba, Mg or Ce, against experiment: 5 of 6 go the right way. This met our marks. The wrong one is Mg's.", "Other dopants weren't checked, nor the effects of vacancies or strain.", "VASP's r²SCAN+rVV10 differs by 6% on 23 energies (of 36 meV per formula unit on average).", "In undoped crystals, on 33 energies (of 47 meV per formula unit on average), the differences from the RPA are 6% for r²SCAN+rVV10, 33% for r²SCAN, 13% for PBEsol, 35% for LDA and 50% for HSE06.", "A doped cell's stress-free phases are searched twice, the second time harder. So a lower form may remain.", "Another quasi-random arrangement of the dopants changed 84 energies between phases by 24% on average, and 28 meV per formula unit at most."], "doubts": ["Some of these results are doubtful; see the notes after them."], "energy_over_the_polar_phase_meV_per_formula_unit": {"monoclinic (P2₁/c)": {"r²SCAN+rVV10": -36.7, "r²SCAN": -48.7, "PBEsol": -53.6, "LDA": -43.4, "HSE06": -57.2, "methods_agree_on_the_sign": "yes"}, "antipolar orthorhombic (Pbca)": {"r²SCAN+rVV10": -12.2, "r²SCAN": -6.2, "PBEsol": -10.2, "LDA": -13.3, "HSE06": -3.4, "methods_agree_on_the_sign": "yes"}, "tetragonal (P4₂/nmc)": {"r²SCAN+rVV10": 41.5, "r²SCAN": 38.5, "PBEsol": 40.1, "LDA": 38.7, "HSE06": 36.1, "methods_agree_on_the_sign": "yes"}, "non-polar orthorhombic (Pbcn)": {"r²SCAN+rVV10": 82.2, "r²SCAN": 46.8, "PBEsol": 80.7, "HSE06": 14.8, "methods_agree_on_the_sign": "yes among these, but there is no value in LDA"}, "best-oriented polar": {"r²SCAN+rVV10": 0.0, "r²SCAN": 0.0, "PBEsol": 0.0, "LDA": 0.0, "HSE06": 0.0, "methods_agree_on_the_sign": "too close to tell"}}, "lowest_of_these": {"r²SCAN+rVV10": "monoclinic", "r²SCAN": "monoclinic", "PBEsol": "monoclinic", "LDA": "monoclinic", "HSE06": "monoclinic"}, "changes": {"from": "Hf0.5Zr0.5O2 with Ti on 6.25% of the cation sites, stress-free", "the monoclinic (P2₁/c) phase's energy over that of the polar phase in the film's named orientation, in meV per formula unit": {"r²SCAN+rVV10": 5.5, "r²SCAN": 9.7, "PBEsol": 6.4, "LDA": 4.7, "HSE06": 11.7, "methods_agree_on_the_sign": "yes"}, "the antipolar orthorhombic (Pbca) phase's energy over that of the polar phase in the film's named orientation, in meV per formula unit": {"r²SCAN+rVV10": 1.7, "r²SCAN": 2.7, "PBEsol": 1.3, "LDA": 0.8, "HSE06": 2.6, "methods_agree_on_the_sign": "too close to tell"}, "the tetragonal (P4₂/nmc) phase's energy over that of the polar phase in the film's named orientation, in meV per formula unit": {"r²SCAN+rVV10": 0.0, "r²SCAN": -0.8, "PBEsol": -0.1, "LDA": 4.2, "HSE06": -1.3, "methods_agree_on_the_sign": "too close to tell", "note": "The other case's record lists a doubt on this."}, "the non-polar orthorhombic (Pbcn) phase's energy over that of the polar phase in the film's named orientation, in meV per formula unit": {"r²SCAN+rVV10": 18.2, "r²SCAN": 21.8, "PBEsol": 16.7, "HSE06": 16.5, "methods_agree_on_the_sign": "yes among these, but there is no value in LDA", "note": "The other case's record lists a doubt on this."}, "the polar phase's gap, in eV": {"r²SCAN+rVV10": 0.0, "r²SCAN": 0.0, "PBEsol": 0.0, "LDA": 0.0, "HSE06": -0.01, "methods_agree_on_the_sign": "too close to tell"}, "the polar phase's last filled and first empty levels, in eV": {"HSE06": [0.0, 0.0]}}, "phases": {"polar orthorhombic (Pca2₁)": {"search": "PET-MAD relaxed 17 starts, of which 17 kept this phase, and r²SCAN+rVV10 refined 1.", "r²SCAN+rVV10": {"a_b_c_A": [5.243, 5.019, 5.049], "angles_deg": [90.2, 90.0, 90.0], "volume_per_cation_site_A3": 33.21, "by_element": {"Ti": {"coordination": 5.9, "bond_A": 2.015, "bader_charge_e": 2.36}, "Hf": {"coordination": 6.8, "bond_A": 2.13, "bader_charge_e": 2.73}, "Zr": {"coordination": 6.7, "bond_A": 2.143, "bader_charge_e": 2.69}, "O": {"coordination": 3.4, "bond_A": 2.126, "bader_charge_e": -1.34}}, "mean_anion_shifts_from_fluorite_A": {"tetragonal_along_a": 0.36, "polar_along_c": 0.282, "antipolar_along_c": 0.282}, "mean_stress_in_the_plane_GPa": 0.0, "rms_shift_from_the_pure_phase_A": 0.05}, "r²SCAN": {"a_b_c_A": [5.265, 5.031, 5.065], "angles_deg": [90.2, 90.0, 90.0]}, "PBEsol": {"a_b_c_A": [5.234, 5.014, 5.042], "angles_deg": [90.1, 90.0, 90.0]}, "LDA": {"a_b_c_A": [5.185, 4.976, 4.998], "angles_deg": [90.1, 90.0, 90.0]}, "gap_eV": {"r²SCAN+rVV10": 3.4, "r²SCAN": 3.4, "PBEsol": 3.02, "LDA": 3.04, "HSE06": 4.67}}, "monoclinic (P2₁/c)": {"search": "PET-MAD relaxed 20 starts, of which 20 kept this phase, and r²SCAN+rVV10 refined 2.", "r²SCAN+rVV10": {"a_b_c_A": [5.243, 5.019, 5.242], "angles_deg": [98.6, 90.0, 90.0], "volume_per_cation_site_A3": 34.09, "by_element": {"Ti": {"coordination": 5.9, "bond_A": 2.016, "bader_charge_e": 2.35}, "Hf": {"coordination": 6.8, "bond_A": 2.127, "bader_charge_e": 2.72}, "Zr": {"coordination": 6.7, "bond_A": 2.137, "bader_charge_e": 2.68}, "O": {"coordination": 3.4, "bond_A": 2.124, "bader_charge_e": -1.34}}, "mean_stress_in_the_plane_GPa": -0.3}, "r²SCAN": {"a_b_c_A": [5.265, 5.031, 5.275], "angles_deg": [98.8, 90.0, 90.0]}, "PBEsol": {"a_b_c_A": [5.234, 5.014, 5.253], "angles_deg": [99.0, 90.0, 90.0]}, "LDA": {"a_b_c_A": [5.185, 4.976, 5.203], "angles_deg": [99.0, 90.0, 90.0]}, "gap_eV": {"r²SCAN+rVV10": 3.47, "r²SCAN": 3.44, "PBEsol": 3.07, "LDA": 3.1, "HSE06": 4.73}, "last_filled_and_first_empty_levels'_shifts_from_the_polar_phase_eV": {"HSE06": [-0.06, 0.0]}}, "antipolar orthorhombic (Pbca)": {"search": "PET-MAD relaxed 18 starts, of which 18 kept this phase, and r²SCAN+rVV10 refined 2.", "r²SCAN+rVV10": {"a_b_c_A": [5.243, 5.019, 4.994], "volume_per_cation_site_A3": 32.85, "by_element": {"Ti": {"coordination": 6.4, "bond_A": 2.044, "bader_charge_e": 2.36}, "Hf": {"coordination": 6.9, "bond_A": 2.133, "bader_charge_e": 2.73}, "Zr": {"coordination": 6.8, "bond_A": 2.144, "bader_charge_e": 2.69}, "O": {"coordination": 3.4, "bond_A": 2.129, "bader_charge_e": -1.34}}, "mean_stress_in_the_plane_GPa": -0.4}, "r²SCAN": {"a_b_c_A": [5.265, 5.031, 5.004]}, "PBEsol": {"a_b_c_A": [5.234, 5.014, 4.989]}, "LDA": {"a_b_c_A": [5.185, 4.976, 4.952]}, "gap_eV": {"r²SCAN+rVV10": 3.42, "r²SCAN": 3.38, "PBEsol": 3.03, "LDA": 3.07, "HSE06": 4.68}, "last_filled_and_first_empty_levels'_shifts_from_the_polar_phase_eV": {"HSE06": [-0.12, -0.12]}}, "tetragonal (P4₂/nmc)": {"search": "PET-MAD relaxed 17 starts, of which 17 kept this phase, and r²SCAN+rVV10 refined 3.", "r²SCAN+rVV10": {"a_b_c_A": [5.243, 5.019, 5.065], "angles_deg": [91.2, 88.6, 90.0], "volume_per_cation_site_A3": 33.3, "by_element": {"Ti": {"coordination": 4.6, "bond_A": 1.906, "bader_charge_e": 2.34}, "Hf": {"coordination": 6.2, "bond_A": 2.117, "bader_charge_e": 2.73}, "Zr": {"coordination": 6.5, "bond_A": 2.144, "bader_charge_e": 2.7}, "O": {"coordination": 3.1, "bond_A": 2.113, "bader_charge_e": -1.35}}, "mean_stress_in_the_plane_GPa": -0.8, "rms_shift_from_the_pure_phase_A": 0.19, "share_of_Hf_and_Zr_with_eight_bonds_of_those_that_vacancies_allow": 0.77}, "r²SCAN": {"a_b_c_A": [5.265, 5.031, 5.083], "angles_deg": [91.1, 87.1, 90.0]}, "PBEsol": {"a_b_c_A": [5.234, 5.014, 5.058], "angles_deg": [91.3, 88.4, 90.0]}, "LDA": {"a_b_c_A": [5.185, 4.976, 5.012], "angles_deg": [91.2, 88.6, 90.0]}, "gap_eV": {"r²SCAN+rVV10": 3.88, "r²SCAN": 3.92, "PBEsol": 3.45, "LDA": 3.44, "HSE06": 5.17}, "last_filled_and_first_empty_levels'_shifts_from_the_polar_phase_eV": {"HSE06": [-0.14, 0.35]}}, "non-polar orthorhombic (Pbcn)": {"search": "PET-MAD relaxed 19 starts, of which 17 kept this phase, and r²SCAN+rVV10 refined 1.", "r²SCAN+rVV10": {"a_b_c_A": [5.243, 5.019, 5.582], "volume_per_cation_site_A3": 36.72, "by_element": {"Ti": {"coordination": 5.7, "bond_A": 1.98, "bader_charge_e": 2.38}, "Hf": {"coordination": 5.9, "bond_A": 2.09, "bader_charge_e": 2.74}, "Zr": {"coordination": 5.8, "bond_A": 2.107, "bader_charge_e": 2.71}, "O": {"coordination": 2.9, "bond_A": 2.089, "bader_charge_e": -1.35}}, "mean_stress_in_the_plane_GPa": 5.4}, "r²SCAN": {"a_b_c_A": [5.265, 5.031, 5.614]}, "PBEsol": {"a_b_c_A": [5.234, 5.014, 5.589]}, "gap_eV": {"r²SCAN+rVV10": 3.83, "r²SCAN": 3.76, "PBEsol": 3.42, "HSE06": 5.12}, "last_filled_and_first_empty_levels'_shifts_from_the_polar_phase_eV": {"HSE06": [-0.33, 0.12]}}, "best-oriented polar": {"search": "PET-MAD relaxed 18 starts, of which 18 kept this phase, and r²SCAN+rVV10 refined 2.", "r²SCAN+rVV10": {"a_b_c_A": [5.243, 5.019, 5.049], "angles_deg": [90.2, 90.0, 90.0], "volume_per_cation_site_A3": 33.21, "by_element": {"Ti": {"coordination": 5.9, "bond_A": 2.015, "bader_charge_e": 2.36}, "Hf": {"coordination": 6.8, "bond_A": 2.13, "bader_charge_e": 2.73}, "Zr": {"coordination": 6.7, "bond_A": 2.143, "bader_charge_e": 2.69}, "O": {"coordination": 3.4, "bond_A": 2.126, "bader_charge_e": -1.34}}, "mean_stress_in_the_plane_GPa": 0.0}, "r²SCAN": {"a_b_c_A": [5.265, 5.031, 5.065], "angles_deg": [90.2, 90.0, 90.0]}, "PBEsol": {"a_b_c_A": [5.234, 5.014, 5.042], "angles_deg": [90.1, 90.0, 90.0]}, "LDA": {"a_b_c_A": [5.185, 4.976, 4.998], "angles_deg": [90.1, 90.0, 90.0]}, "gap_eV": {"r²SCAN+rVV10": 3.4, "r²SCAN": 3.4, "PBEsol": 3.02, "LDA": 3.04, "HSE06": 4.67}, "last_filled_and_first_empty_levels'_shifts_from_the_polar_phase_eV": {"HSE06": [0.0, 0.0]}}}, "r²SCAN+rVV10_structure_of_the_polar_phase": {"cell_A": [[10.486, 0.0, 0.0], [0.0, 10.037, 0.0], [-0.006, -0.027, 10.099]], "fractional_positions": {"Ti": "0.0203 0.0035 0.0017; 0.2301 0.5038 0.2540", "Hf": "0.0166 0.0097 0.4996; 0.9830 0.2392 0.7510; 0.0158 0.5082 0.4989; 0.9869 0.7418 0.2516; 0.2656 0.2423 0.5003; 0.2646 0.7381 0.4956; 0.4852 0.2452 0.2530; 0.4834 0.2428 0.7502; 0.5163 0.5102 0.9993; 0.5157 0.5085 0.4991; 0.4831 0.7388 0.2488; 0.7334 0.0112 0.7498; 0.7676 0.2396 0.9979; 0.7666 0.2412 0.4993; 0.7657 0.7453 0.0026", "Zr": "0.9859 0.2394 0.2472; 0.0171 0.5093 0.0026; 0.9845 0.7436 0.7495; 0.2340 0.0093 0.2488; 0.2326 0.0077 0.7522; 0.2629 0.2434 0.0006; 0.2333 0.5090 0.7480; 0.2661 0.7397 0.0022; 0.5145 0.0104 0.0008; 0.5144 0.0088 0.4990; 0.4835 0.7419 0.7480; 0.7355 0.0086 0.2475; 0.7357 0.5080 0.2495; 0.7350 0.5090 0.7513; 0.7653 0.7425 0.4998", "O": "0.1344 0.1449 0.1264; 0.1171 0.1454 0.3774; 0.1331 0.1463 0.6274; 0.1088 0.1396 0.8807; 0.0703 0.4123 0.1849; 0.1853 0.4124 0.4255; 0.0655 0.4091 0.6777; 0.1823 0.4099 0.9277; 0.1409 0.6385 0.1326; 0.1161 0.6433 0.3759; 0.1324 0.6460 0.6249; 0.1154 0.6477 0.8786; 0.0647 0.9104 0.1728; 0.1816 0.9084 0.4278; 0.0646 0.9120 0.6788; 0.1800 0.9139 0.9367; 0.3847 0.1146 0.1272; 0.3656 0.1069 0.3756; 0.3827 0.1069 0.6258; 0.3637 0.1091 0.8760; 0.3131 0.3539 0.1881; 0.4347 0.3379 0.4346; 0.3156 0.3401 0.6800; 0.4330 0.3416 0.9315; 0.3872 0.6084 0.1220; 0.3612 0.6003 0.3678; 0.3821 0.6056 0.6202; 0.3667 0.6053 0.8732; 0.3183 0.8424 0.1804; 0.4326 0.8363 0.4305; 0.3131 0.8391 0.6786; 0.4307 0.8431 0.9280; 0.6356 0.1469 0.1252; 0.6167 0.1468 0.3744; 0.6330 0.1469 0.6251; 0.6148 0.1460 0.8748; 0.5658 0.4116 0.1809; 0.6833 0.4103 0.4312; 0.5645 0.4121 0.6815; 0.6846 0.4108 0.9322; 0.6359 0.6456 0.1249; 0.6145 0.6442 0.3747; 0.6331 0.6442 0.6247; 0.6159 0.6471 0.8765; 0.5653 0.9102 0.1809; 0.6839 0.9124 0.4318; 0.5652 0.9122 0.6812; 0.6840 0.9123 0.9315; 0.8896 0.1009 0.1173; 0.8677 0.1057 0.3728; 0.8827 0.1049 0.6228; 0.8636 0.1088 0.8713; 0.8187 0.3386 0.1780; 0.9328 0.3401 0.4302; 0.8157 0.3389 0.6802; 0.9333 0.3432 0.9286; 0.8870 0.6085 0.1264; 0.8675 0.6059 0.3757; 0.8844 0.6055 0.6256; 0.8660 0.6142 0.8776; 0.8155 0.8368 0.1849; 0.9346 0.8410 0.4302; 0.8154 0.8406 0.6835; 0.9363 0.8547 0.9370"}}, "notes_on_the_results": {"doubts": ["In LDA, the Pbcn phase relaxed to a structure nearer to the tetragonal phase. It ended 0.29 Å rms from the pure tetragonal phase, with 0 atoms over 0.7 Å from its sites, and 10% of the way to the antipolar phase."]}, "run_times": ["one phase's search with PET-MAD, and its r²SCAN+rVV10 relaxations in our DFT code, 5 runs (96 atoms): 172 to 412 s each on 4 vCPUs (AMD EPYC).", "one phase's search with PET-MAD, and its r²SCAN+rVV10 relaxations in our DFT code, 5 runs (96 atoms): 161 to 458 s each on 8 vCPUs (AMD EPYC).", "tighter r²SCAN+rVV10 relaxations of the phases in our DFT code, 7 runs (96 atoms): 59 to 170 s each on 8 vCPUs (AMD EPYC, Intel Xeon).", "one phase's r²SCAN+rVV10 relaxations in our DFT code as a clamped film, with starts and steps from PET-MAD, 6 runs (96 atoms): 175 to 428 s each on 8 vCPUs (AMD EPYC, Intel Xeon).", "r²SCAN+rVV10 single points in our DFT code, with a search for lower electronic states and Bader charges (96 atoms): 2,842 s on 8 vCPUs (Intel Xeon).", "the phases, bands and saddle relaxed again in r²SCAN, in our DFT code, with steps from PET-MAD (96 atoms): 5,012 s on 8 vCPUs (Intel Xeon).", "tighter r²SCAN relaxations of the phases in our DFT code (96 atoms): 450 s on 8 vCPUs (Intel Xeon).", "r²SCAN single points in our DFT code, with a search for lower electronic states (96 atoms): 2,040 s on 8 vCPUs (Intel Xeon).", "the phases, bands and saddle relaxed again in PBEsol, in our DFT code, with steps from PET-MAD (96 atoms): 1,509 s on 8 vCPUs (Intel Xeon).", "tighter PBEsol relaxations of the phases in our DFT code (96 atoms): 182 s on 8 vCPUs (AMD EPYC).", "PBEsol single points in our DFT code, with a search for lower electronic states (96 atoms): 361 s on 8 vCPUs (Intel Xeon).", "the phases, bands and saddle relaxed again in LDA, in our DFT code, with steps from PET-MAD (96 atoms): 2,587 s on 8 vCPUs (Intel Xeon).", "tighter LDA relaxations of the phases in our DFT code (96 atoms): 630 s on 8 vCPUs (Intel Xeon).", "LDA single points in our DFT code, with a search for lower electronic states (96 atoms): 440 s on 8 vCPUs (Intel Xeon).", "HSE06 single points in our DFT code, with a search for lower electronic states (96 atoms): 4,403 s on 16 vCPUs (Intel Xeon)."]}